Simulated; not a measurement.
{"material": "amorphous B₀.₉Ba₀.₁O₁.₂₄N₀.₁₄ on Ga₂AsSb", "family": "amorphous insulators on silicon, germanium and other cubic channels", "design": {"channel": "Ga2AsSb", "host": "B", "guest": "Ba", "share": 0.1, "nitrogen": 0.1}, "what": "band alignment of amorphous B₀.₉Ba₀.₁O₁.₂₄N₀.₁₄ and Ga₂AsSb(001), as the mean of 10 stacks", "method": "A stack is periodic, with two abrupt interfaces on Ga₂AsSb(001), and has no native oxide, interlayer, hydrogen or fixed charge. Both of the channel's faces end in Ga. The insulator has just enough extra anions to take the electrons of the faces' cut bonds. The channel is an unstrained, ordered cell of eight atoms, and not a random alloy. The insulator was melted and quenched between the faces by the learned potential PET-MAD, with every mass set to 25 u, under restraints that keep the channel whole, its back bonds free of anions, the anions apart and the film unpolarised. Then r²SCAN relaxed it for up to about eight steps at one k-point, with the channel's inner planes held, and lined up the two sides by the potentials at their atoms. The insulator's edges are medians over 6 cells of the glass alone, which PET-MAD quenched and r²SCAN relaxed. They are from PBE0 with 1/ε∞ of exact exchange, in one snapshot of PET-MAD's zero-point and 300 K vibrations. The channel's edges are HSE06's at r²SCAN's lattice, with the valence edge raised as spin–orbit coupling raises r²SCAN's. The code is our DFT code, but for the channel's lattice and spin–orbit shift and the glass's ε∞, which are VASP's. The optical permittivity is from r²SCAN in VASP.", "check_against_measurements": {"summary": "This method failed its check, against internal photoemission from one group on 12 channels and photoemission from seven groups on silicon. Between channels, a change in the insulator's conduction edge over the channel's valence edge was 0.68 eV off (root mean square), where 0.5 was allowed and predicting no change gives 0.70. A change of insulator was 0.69 eV off for electrons, against 0.64, and 0.87 for holes, against 0.92. Without silica, both were about twice as far off as predicting no change. Against internal photoemission, the conduction edges of insulators other than silica lay 0.5 eV too low on silicon, on average, and 0.5 eV too high on germanium. Barriers for holes were 0.7 eV too high on average, and Al₂O₃'s and HfO₂'s on silicon 0.9 to 2.3 eV too high. Nine of the alloy channels weren't compared, SiGe among them. The channel's gap, which the barrier for electrons subtracts, is unchecked, as are the density, the permittivity and the bonds.", "properties": {}}, "caveats": ["The potential feels no long-range field, and it sets where the ions near the interface end up, and so the interface's dipole. Melting eight pairs again in r²SCAN moved their mean barriers by up to 0.7 eV, and the standard errors leave that out.", "A stack has a gap if r²SCAN gives it over 0.3 eV at its one k-point. The others are averaged in, and the mean is unsound if they are the majority.", "By our own rule, a cell is partly crystallised if its cations' strongest Bragg peak is over half a perfect crystal's. Glassy ones have 0.15 to 0.4 of it, and some lie between.", "The hybrid's gaps of these glasses can miss those of real films by about 2 eV either way. Silica's is 9.9 eV against a measured 8.9 (Afanas'ev and Stesmans, 2000)."], "percent_of_stacks_with_a_gap": 100.0, "channel_gap_ev": 0.405, "values": {"electron_barrier_ev": 3.363, "hole_barrier_ev": 4.351, "insulator_gap_ev": 8.12, "density_g_cm3": 2.211, "optical_permittivity": 2.247}, "standard_errors_of_sampling": {"electron_barrier_ev": 0.275, "hole_barrier_ev": 0.272, "insulator_gap_ev": 0.185, "density_g_cm3": 0.024, "optical_permittivity": 0.026}, "standard_deviation_between_stacks_ev": 0.79, "with_the_glass_edges_from": {"r2scan": {"electron_barrier_ev": 2.366, "hole_barrier_ev": 2.212}, "hse06": {"electron_barrier_ev": 2.554, "hole_barrier_ev": 2.923}, "dielectric_dependent_pbe0_at_rest": {"electron_barrier_ev": 3.444, "hole_barrier_ev": 4.479}}, "partly_crystallised_but_counted_with_the_rest": {"stacks": "0 of 10", "cells_of_the_glass": "0 of 6"}, "definitions": "The barrier for holes is the channel's valence edge less the insulator's, and that for electrons is the insulator's conduction edge less the channel's. By our own rule, the glass's valence edge passes over one filled level for every 20 anions, which in oxides usually puts it 0.2 to 0.7 eV under the highest, and with nitrogen can put it further. Its conduction edge passes over up to as many empty levels that are spread over fewer than ten atoms.", "run_times": ["r²SCAN and HSE06 on the channel's crystal in our DFT code (8 atoms): 91 s on 16 vCPUs (AMD EPYC).", "melt, quench and vibrations of the glass with PET-MAD, 6 runs (129 atoms): 4,871 to 5,123 s each on 4 vCPUs (AMD EPYC).", "r²SCAN relaxation of the glass in our DFT code, 6 runs (129 atoms): 512 to 1,041 s each on 16 vCPUs (AMD EPYC, Intel Xeon).", "levels of the glass in our DFT code, once with HSE06 and twice with dielectric-dependent PBE0, 6 runs (129 atoms): 366 to 731 s each on 16 vCPUs (AMD EPYC, Intel Xeon).", "melt and quench of the insulator on the channel with PET-MAD, 10 runs (280 atoms): 645 to 3,245 s each on 16 vCPUs (AMD EPYC, Intel Xeon).", "r²SCAN relaxation of the stack in our DFT code, 10 runs (280 atoms): 314 to 651 s each on 16 vCPUs (AMD EPYC, Intel Xeon)."]}